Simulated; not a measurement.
{"formula": "Hf2Ru3Ga2", "space_group": "C2/m", "property": "electric field gradients and quadrupole couplings", "method": {"name": "r²SCAN", "program": "dft", "known_error": "In our tests on 74 crystals, 83 quadrupole couplings of various elements lay typically 10% from the measured ones, and within 25% four times in five, though small ones can be far off."}, "notes": ["The gradients are for atoms at rest. Vzz is the tensor's principal value of largest size. A coupling is the size of eQVzz/h, for the isotope's tabulated quadrupole moment Q (Stone, IAEA, INDC(NDS)-0833, 2021). A site's number counts its element's sites in the structure's order.", "Spin–orbit coupling is left out, which can move the gradients at and beside Hf. In our tests it moved some heavy elements' by next to nothing, and Bi's in Bi₂Se₃ by over half."], "caution": "Some of these results are doubtful; see the notes after them.", "values": {"sites": {"Hf": {"Vzz_1e21_V_per_m2": 17.1, "asymmetry": 0.34, "isotope": "177Hf", "quadrupole_coupling_size_MHz": 1395, "highest_NQR_line_MHz": 295}, "Ru1": {"Vzz_1e21_V_per_m2": -4.23, "asymmetry": 0.4, "isotope": "101Ru", "quadrupole_coupling_size_MHz": 47.0, "highest_NQR_line_MHz": 13.7}, "Ru2": {"Vzz_1e21_V_per_m2": -4.27, "asymmetry": 0.41, "isotope": "101Ru", "quadrupole_coupling_size_MHz": 47.5, "highest_NQR_line_MHz": 13.8}, "Ga": {"Vzz_1e21_V_per_m2": -8.45, "asymmetry": 0.02, "Vzz_axis": "towards a neighbouring Ru", "isotope": "69Ga", "quadrupole_coupling_size_MHz": 35.0, "highest_NQR_line_MHz": 17.5}}}, "structure": {"cell": {"a": 7.83, "b": 4.491, "c": 7.413, "beta": 120.28}, "sites": [["Hf", "4i", 0.2547, 0, 0.8389], ["Ru", "2a", 0, 0, 0], ["Ru", "4i", 0.4678, 0, 0.278], ["Ga", "4i", 0.1912, 0, 0.3916]], "relaxed_in": "r²SCAN", "starting_structure": "a calculated one from the Alexandria database"}, "ground_state": {"method": "r²SCAN", "program": "dft", "energy_above_hull_meV_per_atom": 89, "magnetic_order": "none"}, "notes_on_the_results": {"notes": ["By Löwdin's projections, Ga's p orbital along the axis of Vzz holds 0.86 electrons, and the two across it 0.74 each on average. These counts move charge from anions to cations, so they compare only between sites with like neighbours, and to about 0.03 electron. In our tests an imbalance of under 0.2 electron followed the gradient poorly.", "At Hf, Ru1 and Ru2, a coarser mesh of k-points may change the gradient by up to a quarter, or by 0.04 × 10²¹ V/m² where it is small."]}, "run_times": {"this_property": ["r²SCAN single point with electric field gradients, 2 runs (7 atoms): 26 s (1,728 k-points) and 35 s (3,564 k-points) on 16 vCPUs (Intel Xeon).", "r²SCAN single point (7 atoms, 768 k-points): 47 s on 4 vCPUs (AMD EPYC).", "Together these used 19 vCPU-minutes."]}}